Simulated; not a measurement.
{"formula": "AgTiO(AsO4)", "space_group": "C2/c", "property": "Seebeck coefficient against doping and temperature", "of": {"carriers": "holes"}, "method": {"name": "Boltzmann equation at a constant relaxation time, on r²SCAN's bands with spin–orbit coupling", "program": "The DFT code and BoltzTraP2 26.3.1", "known_error": "In our only tests with gaps over 1 eV in r²SCAN, on three oxides and TiCoSb, whose gaps reach 2.2 eV, it fell short of all 14 measured coefficients, typically by a third."}, "notes": ["BoltzTraP2 interpolated the bands from 168 k-points that symmetry leaves distinct, and misses further points near the edges by about 1 meV.", "Each mass is that of one parabolic band with as many holes and the same conductivity or Seebeck coefficient.", "The values without an axis are for grains of all orientations side by side. In so low a symmetry the axes are the conductivity's principal ones, which are found anew at each doping and temperature.", "While one sign of carrier conducts, the coefficient depends on how the relaxation time changes with energy, and not on its length. The second set of values has scattering in proportion to the density of states, which in doped crystals missed measurements by more, nearly always falling short, and sometimes had the wrong sign.", "Doping only moves the Fermi level in the static crystal's bands, which is crude at 10²¹ per cm³. Phonon drag and polarons are left out, and whether the crystal can be so doped or so heated isn't calculated.", "The remaining notes are on the crystal's structure and ground state.", "r²SCAN puts Cu's and Ag's filled d levels too high, so such a compound's gap is typically 0.8 to 1.5 eV too narrow, and can close."], "caution": "Some of these results are doubtful; see the notes after them.", "structure": {"cell": {"a": 6.789, "b": 8.902, "c": 7.179, "beta": 114.47}, "sites": [["Ag", "4e", 0, 0.3252, 0.25], ["Ti", "4a", 0, 0, 0], ["As", "4e", 0, 0.6833, 0.25], ["O", "4e", 0, 0.0583, 0.25], ["O", "8f", 0.0988, 0.2092, 0.6133], ["O", "8f", 0.1924, 0.431, 0.914]], "relaxed_in": "r²SCAN", "starting_structure": "a calculated one from the Alexandria database"}, "values": {"net_doping_per_cm3": [1e+18, 1e+19, 1e+20, 1e+21], "seebeck_coefficient_microvolt_per_K": {"300 K": [756, 557, 359, 161], "600 K": [798, 599, 401, 200], "900 K": [819, 624, 425, 225]}, "seebeck_coefficient_with_scattering_by_density_of_states_microvolt_per_K": {"300 K": [718, 520, 323, 132], "600 K": [776, 578, 380, 180], "900 K": [788, 608, 409, 210]}, "seebeck_coefficient_by_axis_microvolt_per_K": {"best conducting": {"300 K": [752, 554, 356, 159], "600 K": [794, 596, 397, 196], "900 K": [815, 620, 421, 220]}, "second": {"300 K": [760, 562, 364, 165], "600 K": [797, 599, 400, 197], "900 K": [816, 620, 422, 220]}, "third": {"300 K": [756, 558, 360, 162], "600 K": [808, 609, 411, 212], "900 K": [834, 638, 439, 240]}}, "conductivity_over_relaxation_time_1e18_per_ohm_m_s": {"300 K": [0.0047, 0.047, 0.47, 4.3], "600 K": [0.0031, 0.031, 0.3, 2.8], "900 K": [0.0021, 0.021, 0.21, 2.0]}, "conductivity_over_relaxation_time_by_axis_1e18_per_ohm_m_s": {"best conducting": {"300 K": [0.0071, 0.071, 0.7, 6.4], "600 K": [0.0045, 0.045, 0.44, 4.1], "900 K": [0.0031, 0.031, 0.31, 2.8]}, "second": {"300 K": [0.0044, 0.044, 0.44, 4.1], "600 K": [0.0029, 0.029, 0.29, 2.6], "900 K": [0.002, 0.02, 0.2, 1.8]}, "third": {"300 K": [0.0027, 0.027, 0.27, 2.4], "600 K": [0.0018, 0.018, 0.18, 1.7], "900 K": [0.0013, 0.013, 0.13, 1.2]}}, "undoped_seebeck_coefficient_microvolt_per_K": {"900 K": -725}, "undoped_seebeck_coefficient_with_scattering_by_density_of_states_microvolt_per_K": {"900 K": -938}, "undoped_seebeck_coefficient_by_axis_microvolt_per_K": {"best conducting": {"900 K": -865}, "second": {"900 K": -676}, "third": {"900 K": -158}}, "undoped_conductivity_over_relaxation_time_1e18_per_ohm_m_s": {"900 K": 0.00023}, "undoped_conductivity_over_relaxation_time_by_axis_1e18_per_ohm_m_s": {"best conducting": {"900 K": 0.00045}, "second": {"900 K": 0.00013}, "third": {"900 K": 0.0001}}, "undoped_carriers_of_each_sign_per_cm3": {"900 K": 1.8e+16}, "fermi_level_below_the_valence_band_top_eV": {"300 K": [-0.17, -0.11, -0.05, 0.02], "600 K": [-0.4, -0.28, -0.16, -0.03], "900 K": [-0.64, -0.46, -0.28, -0.09]}, "conductivity_mass_in_electron_masses": {"300 K": [6.0, 6.0, 6.0, 6.6], "600 K": [9.2, 9.2, 9.3, 10], "900 K": [13, 13, 13, 14]}, "seebeck_mass_in_electron_masses": {"300 K": [7.6, 7.6, 7.5, 6.8], "600 K": [5.3, 5.3, 5.2, 4.8], "900 K": [4.2, 4.2, 4.2, 4.0]}, "highest_power_factor_over_relaxation_time_1e10_W_per_m_K2_s": {"300 K": 11, "600 K": 11, "900 K": 9.9}, "doping_at_that_power_factor_per_cm3": {"300 K": 8e+20, "600 K": 1e+21, "900 K": 1e+21}, "seebeck_coefficient_at_that_power_factor_microvolt_per_K": {"300 K": 184, "600 K": 200, "900 K": 225}, "gap_of_these_bands_eV": 1.75}, "ground_state": {"method": "r²SCAN", "program": "dft", "energy_above_hull_meV_per_atom": 4, "magnetic_order": "none"}, "notes_on_the_results": {"notes": ["The holes are so heavy that they may hop rather than move in bands, which the calculation assumes.", "The bands have a gap of 1.75 eV, against a gap of 1.80 eV without spin–orbit coupling.", "Within 0.3 eV of their top, the valence bands have maxima at a point near k = (0, 0.5, 0) (2 valleys) and at the zone-boundary point k = (0, 1, 0.5) (one valley, 0.17 eV lower). Here k is in the reciprocal axes of the conventional cell. Valleys with a barrier of under 15 meV between them count as one.", "At 900 K and light doping, the undoped crystal's own electrons and holes shrink the second set's values, which then hang on the gap.", "The undoped values hang on the gap, and the coefficient above all on the assumption that electrons and holes have the same relaxation time. At 900 K they hold only for a perfect crystal, since a real one's defects can outnumber so few carriers. At 900 K the coefficient can be tens of μV/K off, since the sums count no state over 18 kT from the Fermi level. At 300 and 600 K the gap is too wide for the sums to give them.", "The highest power factor is sought among the dopings of 10¹⁷ to 10²¹ per cm³ that give the coefficient the carriers' own sign, and leave the Fermi level within 0.5 eV of the gap. At 600 and 900 K it is still rising at one of those limits."]}, "run_times": {"this_property": ["r²SCAN+SOC single point with band energies, 2 runs (16 atoms, 48 k-points): 27 s (bands at 120 k-points) and 29 s (bands at 72 k-points) on 16 vCPUs (AMD EPYC).", "BoltzTraP2, band interpolation and Boltzmann transport (16 atoms, 14 bands, 168 irreducible k-points): 6 s on 4 vCPUs (AMD EPYC).", "BoltzTraP2, band interpolation and search for valleys (16 atoms, 14 bands, 168 irreducible k-points): 2 s on 4 vCPUs (AMD EPYC).", "Together these used 15 vCPU-minutes."]}}